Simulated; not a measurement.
{"material": "amorphous SiO₂/largely crystalline HfO₂ with an oxide layer of 75% Ti and 25% Eu", "family": "dipole layers between amorphous silica and largely crystalline hafnia", "design": {"dopant": "Eu", "codopant": "Ti", "share": 75}, "added_cations_1e14_per_cm2": {"Eu": 1.81, "Ti": 5.44}, "method": "Learned potentials made this structure. NEP89 quenched the two films, and PET-MAD relaxed them, and then, with every mass set to 25 u, melted the middle of the stack at 5000 K, held it at 3200 K for 4.5 ps, cooled it to 1400 K in 9 ps and then to 100 K, and relaxed it. r²SCAN in VASP at 420 eV (PAW, Γ point, dipole correction) then relaxed it for up to 12 steps, towards 0.12 eV/Å. Atoms tagged 0 stayed where the potentials put them, and those tagged 2 moved as one body. A threshold shift is the vacuum step of a blank, which is the same stack with a layer of HfO₂, less this stack's. The learned potential is poor for open 4f shells, so it melted Y in place of Eu, and only the DFT relaxation tells the two apart. There Eu is trivalent, with its 4f electrons held in the core, so their levels are left out of the gap. Our DFT code has no PAW file of Eu, Gd or Yb with 4f in the core, so VASP calculated these cells. The undoped ones are our DFT code's.", "check_against_measurements": "This method missed its check: for six elements, differences between mean shifts were 0.32 V off, where 0.25 was allowed and predicting no change gives 0.44. That supports a large change's direction, and not its size. The other quantities are unchecked. No measured shift was compared for Eu. Measured with Ti alone, in other stacks: about +0.25 V for 1 nm of its oxide (Maeng et al., Applied Physics Letters 96, 082905, 2010).", "limits": "There is no silicon channel, gate metal or fixed charge, and the layer was put at the interface by hand. The potentials have no explicit long-range electrostatics. PET-MAD's energies favour large dipoles more than r²SCAN's do, so it probably exaggerates differences between layers. The slab's free faces can set its gap. The melt's height is fixed by an assumed volume for each oxide, which the added thickness mostly repeats.", "note": "This is one small glass. Its step scatters from glass to glass by 0.6 to 1.2 V, depending on the layer, so only the mean of many is a prediction. A state's shares are of its weight inside VASP's PAW spheres, and another division would give other shares.", "zero_of_the_shifts": "The blank only adds HfO₂ to HfO₂, which should shift nothing, yet its vacuum step lies 0.26 ± 0.05 V from that of the stack with no layer, for an unknown cause. So the zero of these shifts is unsure by about that much, and those from the blank were mostly more negative than the measured ones. This layer's mean shift is negative from the blank and positive from the stack with no layer, so the calculation doesn't show which way it moves a threshold.", "threshold_shift_of_all_cells_V": {"mean": -0.197, "standard_error": 0.057, "cells": 125, "mean_from_the_stack_with_no_layer": 0.061}, "r2SCAN": {"vacuum_step_hafnia_less_silica_eV": -2.117, "slab_gap_eV": 2.936, "highest_filled_state_shares": {"O": 0.96, "Si": 0.01, "Hf": 0.0, "Ti": 0.0, "Eu": 0.03}, "lowest_empty_state_shares": {"O": 0.09, "Si": 0.0, "Hf": 0.02, "Ti": 0.88, "Eu": 0.01}, "threshold_shift_V": 0.499, "largest_force_left_eV_per_angstrom": 0.103, "dopants": {"Eu": {"effective_coordination_number": 5.31, "oxygen_bond_angstrom": 2.294, "share_of_its_oxygens_on_Si": 0.42, "share_of_its_oxygens_on_Hf": 0.67}, "Ti": {"effective_coordination_number": 4.21, "oxygen_bond_angstrom": 1.863, "share_of_its_oxygens_on_Si": 0.19, "share_of_its_oxygens_on_Hf": 0.57}}, "Si_O_Si_bridges": 44, "oxygens_on_one_Si": 8, "O_O_bonds": 0}, "structure_from_the_learned_potentials": {"cell_angstrom": [10.5, 10.5, 29.0], "elements": "O O O O Si O Si O O O O O Si O O Si Si Si O Si Si O O O Si O Si O O Si O O O Si O O O O O Si Si O O Si O O O O O Si Si O O O O O O Si Si O Si O O O Si Si O O Si O O Si O O Hf Hf O O O O O O O O O Hf Hf O Hf O Hf Hf Hf Hf O O Hf O Hf O O O O O O O O Hf Hf O Hf Hf Hf O O O Hf O O O O O O Hf O Hf O O O O O O Hf Hf O O O Hf O O O O Hf Hf Ti O Eu O O O Ti O Eu Ti O O O Ti O O Ti O O Ti O O O", "tags": "10110000110111101011100100001110110111110001000101110100000011100101001011211212112221121211122221221211121222221122222121121111121221211112221211111111111111111111111", "positions_angstrom": [[4.568, 7.442, 12.574], [8.443, 6.073, 7.773], [7.635, 4.087, 14.226], [2.052, 9.104, 12.344], [9.724, 2.888, 8.254], [2.887, 0.908, 7.959], [4.263, 3.494, 6.927], [10.034, 6.24, 5.763], [0.787, 9.263, 10.052], [0.187, 0.395, 12.155], [4.219, 4.968, 6.26], [9.125, 6.387, 10.312], [3.422, 1.801, 9.27], [2.031, 6.549, 12.433], [2.962, 5.216, 10.402], [7.697, 0.242, 5.784], [3.472, 4.058, 14.496], [8.454, 5.959, 6.14], [5.858, 10.436, 12.116], [2.287, 5.029, 11.883], [5.892, 6.697, 11.665], [3.634, 6.554, 8.122], [2.22, 6.694, 5.957], [5.302, 6.45, 10.187], [1.938, 1.7, 6.872], [7.77, 4.581, 5.55], [6.352, 8.117, 6.044], [4.83, 7.526, 5.9], [7.574, 4.291, 9.596], [5.983, 0.535, 10.614], [6.771, 1.949, 10.717], [3.028, 2.708, 6.171], [8.91, 8.798, 8.936], [8.766, 5.338, 9.154], [8.655, 2.882, 7.067], [9.108, 2.109, 9.566], [3.17, 7.813, 10.389], [7.716, 0.165, 18.12], [2.501, 2.734, 14.625], [7.983, 2.929, 10.427], [7.491, 9.409, 8.427], [9.236, 10.458, 5.341], [0.541, 7.594, 7.858], [0.551, 9.437, 11.664], [6.641, 9.567, 5.312], [3.904, 3.24, 8.519], [10.012, 4.357, 8.889], [6.758, 9.919, 9.751], [6.643, 8.289, 7.627], [3.75, 6.454, 9.7], [7.848, 4.727, 12.745], [10.296, 2.568, 14.847], [7.672, 0.173, 7.418], [7.204, 7.649, 11.574], [0.144, 10.117, 7.625], [0.609, 8.67, 5.457], [5.844, 3.1, 6.756], [0.024, 8.908, 8.706], [0.727, 7.261, 6.258], [7.322, 1.73, 5.232], [8.789, 7.194, 11.677], [3.452, 4.449, 12.914], [2.954, 7.726, 14.911], [1.306, 0.767, 5.7], [0.179, 10.134, 5.995], [2.941, 7.805, 11.987], [0.671, 2.4, 7.673], [8.816, 6.051, 12.875], [3.73, 6.478, 6.524], [7.495, 7.1, 5.498], [4.639, 0.881, 9.829], [7.357, 3.101, 6.138], [7.922, 6.823, 18.768], [2.488, 0.065, 18.086], [7.408, 7.158, 23.34], [1.12, 3.616, 19.575], [6.528, 6.721, 14.285], [8.556, 1.908, 23.768], [8.188, 8.502, 16.565], [8.882, 3.66, 21.955], [7.939, 4.032, 18.721], [10.286, 8.859, 20.076], [3.306, 5.405, 23.765], [0.908, 3.656, 21.762], [0.869, 8.908, 23.72], [1.082, 0.116, 19.615], [8.868, 1.856, 18.452], [8.557, 8.906, 23.768], [6.26, 3.556, 19.641], [6.157, 3.66, 21.755], [1.368, 6.94, 15.979], [3.69, 1.78, 18.453], [1.13, 7.114, 19.529], [7.408, 3.658, 23.341], [3.312, 8.912, 23.764], [6.116, 8.91, 23.709], [4.748, 8.91, 22.235], [10.17, 0.159, 18.19], [10.0, 8.909, 22.246], [3.311, 1.909, 23.764], [4.988, 4.013, 15.02], [3.627, 3.658, 21.947], [7.469, 8.971, 19.921], [10.377, 3.364, 17.925], [2.329, 8.826, 19.867], [3.632, 7.159, 21.955], [4.994, 3.443, 18.088], [4.747, 1.91, 22.234], [7.411, 0.157, 23.341], [0.867, 1.91, 23.723], [9.999, 1.91, 22.247], [2.161, 3.657, 23.345], [6.351, 0.16, 19.622], [2.378, 7.37, 17.716], [8.88, 7.162, 21.95], [6.111, 5.409, 23.712], [2.161, 7.158, 23.345], [6.158, 7.157, 21.753], [0.91, 7.161, 21.761], [5.326, 5.424, 19.967], [3.631, 0.161, 21.948], [10.268, 5.379, 19.91], [4.891, 0.069, 18.182], [2.166, 0.158, 23.346], [5.379, 9.295, 14.827], [6.245, 7.315, 19.68], [4.998, 6.338, 16.136], [10.243, 1.934, 20.102], [4.943, 1.864, 20.105], [0.863, 5.413, 23.713], [2.283, 5.346, 19.498], [8.554, 5.411, 23.764], [4.745, 5.408, 22.237], [1.09, 3.515, 16.103], [6.115, 1.911, 23.708], [4.928, 9.026, 20.161], [2.406, 3.256, 17.671], [9.173, 5.435, 17.947], [10.296, 7.67, 15.058], [8.884, 0.158, 21.955], [0.91, 0.158, 21.765], [6.159, 0.158, 21.755], [8.876, 8.933, 18.424], [9.995, 5.412, 22.24], [6.687, 10.082, 13.731], [7.972, 5.782, 16.256], [1.456, 2.096, 12.418], [2.463, 2.028, 10.531], [7.988, 8.881, 13.862], [4.834, 7.53, 18.28], [8.461, 2.469, 14.909], [8.496, 3.521, 11.869], [3.882, 5.442, 17.942], [4.733, 7.633, 14.746], [1.004, 4.119, 12.013], [10.346, 7.3, 17.94], [0.206, 5.28, 16.38], [3.699, 9.024, 18.616], [7.518, 1.099, 14.208], [6.402, 5.225, 12.16], [8.475, 7.601, 15.115], [2.533, 5.062, 15.505], [9.89, 8.314, 11.967], [6.388, 5.327, 15.387], [7.456, 1.876, 19.918], [8.158, 2.445, 16.602], [2.271, 1.912, 19.876]]}, "structure_after_r2SCAN": {"cell_angstrom": [10.5, 10.5, 29.0], "elements": "O O O O Si O Si O O O O O Si O O Si Si Si O Si Si O O O Si O Si O O Si O O O Si O O O O O Si Si O O Si O O O O O Si Si O O O O O O Si Si O Si O O O Si Si O O Si O O Si O O Hf Hf O O O O O O O O O Hf Hf O Hf O Hf Hf Hf Hf O O Hf O Hf O O O O O O O O Hf Hf O Hf Hf Hf O O O Hf O O O O O O Hf O Hf O O O O O O Hf Hf O O O Hf O O O O Hf Hf Ti O Eu O O O Ti O Eu Ti O O O Ti O O Ti O O Ti O O O", "tags": "10110000110111101011100100001110110111110001000101110100000011100101001011211212112221121211122221221211121222221122222121121111121221211112221211111111111111111111111", "positions_angstrom": [[4.522, 7.453, 12.562], [8.443, 6.073, 7.773], [7.598, 4.136, 14.199], [2.016, 9.111, 12.351], [9.724, 2.888, 8.254], [2.887, 0.908, 7.959], [4.263, 3.494, 6.927], [10.034, 6.24, 5.763], [0.778, 9.252, 10.059], [0.127, 0.396, 12.143], [4.219, 4.968, 6.26], [9.112, 6.39, 10.302], [3.424, 1.804, 9.257], [1.982, 6.545, 12.435], [2.878, 5.224, 10.38], [7.697, 0.242, 5.784], [3.437, 4.11, 14.483], [8.454, 5.959, 6.14], [5.787, 10.431, 12.095], [2.222, 5.028, 11.863], [5.852, 6.705, 11.656], [3.634, 6.554, 8.122], [2.22, 6.694, 5.957], [5.242, 6.426, 10.198], [1.938, 1.7, 6.872], [7.77, 4.581, 5.55], [6.352, 8.117, 6.044], [4.83, 7.526, 5.9], [7.571, 4.284, 9.592], [5.976, 0.534, 10.598], [6.787, 1.928, 10.745], [3.028, 2.708, 6.171], [8.909, 8.8, 8.941], [8.762, 5.335, 9.148], [8.655, 2.882, 7.067], [9.106, 2.109, 9.564], [3.122, 7.81, 10.386], [7.639, 0.251, 18.026], [2.49, 2.783, 14.686], [7.979, 2.922, 10.424], [7.491, 9.409, 8.427], [9.236, 10.458, 5.341], [0.541, 7.594, 7.858], [0.516, 9.441, 11.661], [6.641, 9.567, 5.312], [3.904, 3.24, 8.519], [10.012, 4.357, 8.889], [6.757, 9.914, 9.754], [6.643, 8.289, 7.627], [3.698, 6.45, 9.695], [7.82, 4.745, 12.71], [10.264, 2.639, 14.81], [7.672, 0.173, 7.418], [7.167, 7.646, 11.531], [0.144, 10.117, 7.625], [0.609, 8.67, 5.457], [5.844, 3.1, 6.756], [0.024, 8.908, 8.706], [0.727, 7.261, 6.258], [7.322, 1.73, 5.232], [8.754, 7.213, 11.646], [3.399, 4.452, 12.892], [2.899, 7.791, 14.862], [1.306, 0.767, 5.7], [0.179, 10.134, 5.995], [2.887, 7.803, 11.982], [0.671, 2.4, 7.673], [8.775, 6.073, 12.85], [3.73, 6.478, 6.524], [7.495, 7.1, 5.498], [4.653, 0.902, 9.801], [7.357, 3.101, 6.138], [7.839, 6.918, 18.652], [2.389, 0.173, 17.99], [7.324, 7.25, 23.202], [1.038, 3.702, 19.474], [6.481, 6.79, 14.206], [8.472, 2.0, 23.63], [8.118, 8.614, 16.467], [8.798, 3.752, 21.817], [7.848, 4.147, 18.606], [10.192, 8.957, 19.964], [3.222, 5.496, 23.628], [0.825, 3.747, 21.624], [0.786, 9.0, 23.583], [0.996, 0.212, 19.502], [8.787, 1.934, 18.349], [8.474, 8.998, 23.63], [6.185, 3.64, 19.517], [6.073, 3.752, 21.618], [1.302, 7.035, 15.901], [3.606, 1.862, 18.361], [1.044, 7.22, 19.428], [7.325, 3.75, 23.204], [3.228, 9.004, 23.627], [6.032, 9.002, 23.572], [4.664, 9.002, 22.097], [10.086, 0.25, 18.087], [9.916, 9.001, 22.108], [3.227, 2.001, 23.626], [4.96, 4.077, 14.989], [3.544, 3.75, 21.809], [7.365, 9.057, 19.791], [10.296, 3.436, 17.83], [2.23, 8.927, 19.768], [3.548, 7.251, 21.817], [4.932, 3.474, 17.975], [4.664, 2.002, 22.097], [7.328, 0.249, 23.204], [0.783, 2.002, 23.585], [9.915, 2.001, 22.109], [2.077, 3.749, 23.207], [6.26, 0.248, 19.495], [2.289, 7.486, 17.638], [8.797, 7.253, 21.812], [6.027, 5.501, 23.574], [2.077, 7.25, 23.208], [6.074, 7.249, 21.616], [0.826, 7.253, 21.623], [5.252, 5.508, 19.832], [3.547, 0.253, 21.81], [10.168, 5.473, 19.798], [4.8, 0.161, 18.063], [2.082, 0.25, 23.209], [5.326, 9.367, 14.819], [6.16, 7.408, 19.55], [4.982, 6.413, 16.069], [10.155, 2.028, 19.988], [4.854, 1.947, 19.992], [0.78, 5.505, 23.576], [2.163, 5.451, 19.423], [8.47, 5.503, 23.627], [4.661, 5.5, 22.099], [1.028, 3.602, 16.054], [6.031, 2.003, 23.571], [4.843, 9.116, 20.041], [2.324, 3.374, 17.636], [9.108, 5.534, 17.87], [10.249, 7.738, 14.971], [8.8, 0.25, 21.818], [0.826, 0.249, 21.628], [6.075, 0.25, 21.618], [8.791, 9.021, 18.32], [9.911, 5.504, 22.103], [6.63, 10.125, 13.703], [7.97, 5.89, 16.152], [1.49, 2.052, 12.45], [2.467, 2.021, 10.522], [7.935, 8.92, 13.75], [4.765, 7.645, 18.154], [8.426, 2.519, 14.838], [8.481, 3.529, 11.869], [3.783, 5.489, 17.829], [4.686, 7.702, 14.69], [0.954, 4.098, 12.015], [10.261, 7.406, 17.853], [0.188, 5.377, 16.348], [3.602, 9.109, 18.498], [7.48, 1.149, 14.144], [6.366, 5.231, 12.151], [8.426, 7.664, 15.038], [2.499, 5.138, 15.467], [9.863, 8.315, 11.958], [6.358, 5.393, 15.321], [7.359, 1.969, 19.785], [8.067, 2.519, 16.53], [2.18, 1.997, 19.776]]}, "run_times": ["melt and quench of 2 cells with the learned potential PET-MAD, 64 runs (167 atoms): 2,162 to 5,588 s each on 4 vCPUs (AMD EPYC, Intel Xeon).", "r²SCAN relaxation in VASP, 128 runs (167 atoms): 905 to 18,581 s each on 16 vCPUs (AMD EPYC, Intel Xeon).", "HSE06 single point in VASP, 4 runs (167 atoms): 1,545 to 2,309 s each on 16 vCPUs (AMD EPYC)."]}